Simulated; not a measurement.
{"formula": "HfZrO4", "space_group": "P2_1/c", "property": "elastic stiffness", "method": {"name": "r²SCAN, from the stresses under strains of about 1% with the atoms relaxed, at 0 K", "program": "dft", "known_error": "In our tests of r²SCAN on semiconductors and insulators without moments, the bulk modulus was typically 6% from the measured one (167 crystals), and the shear modulus 4%, mostly too high (57)."}, "notes": ["The constants are the independent ones, in Voigt's notation, with x along a and y in the plane of a and b.", "The first three moduli are a polycrystal's, as Hill's means of Reuss's and Voigt's bounds, and they give the sound speeds and the Debye temperature. The hydrostatic bulk modulus is a single crystal's, in the limit of zero pressure. The minimum conductivity is Cahill's estimate of what vibrations alone would carry in the same solid fully disordered, at high temperature, and isn't the crystal's.", "An elastically stable crystal can still have unstable vibrations.", "The values leave out spin–orbit coupling.", "The remaining notes are on the crystal's structure and ground state.", "The gap in r²SCAN is typically 20 to 30% too narrow, by our tests."], "caution": "The crystal's structure or ground state is in some doubt; see the notes after the results.", "values": {"bulk_modulus_GPa": 220, "shear_modulus_GPa": 104, "young_modulus_GPa": 269, "poisson_ratio": 0.3, "elastically_stable": true, "elastic_constants_GPa": {"C11": 329, "C12": 179, "C13": 158, "C22": 273, "C23": 164, "C33": 408, "C44": 137, "C55": 110, "C66": 177, "C15": 44.8, "C25": -18.3, "C35": 49.7, "C46": -48.8}, "density_g_per_cm3": 7.27, "hydrostatic_bulk_modulus_GPa": 216, "bulk_modulus_bounds_GPa": [216, 224], "shear_modulus_bounds_GPa": [88.6, 119], "universal_anisotropy_index": 1.7, "bulk_over_shear_modulus": 2.12, "young_moduli_along_x_y_z_GPa": [180, 132, 273], "linear_compressibilities_along_x_y_z_per_TPa": [1.57, 1.85, 1.2], "longitudinal_sound_speed_km_per_s": 7.02, "transverse_sound_speed_km_per_s": 3.78, "mean_sound_speed_km_per_s": 4.22, "debye_temperature_K": 538, "minimum_lattice_thermal_conductivity_W_per_m_K": 1.5}, "structure": {"cell": {"a": 5.834, "b": 4.853, "c": 5.833, "beta": 112.55}, "sites": [["Hf", "2a", 0, 0, 0], ["Zr", "2d", 0.5, 0, 0.5], ["O", "4e", 0.151, 0.1963, 0.3452], ["O", "4e", 0.3456, 0.6929, 0.6507]], "relaxed_in": "r²SCAN", "starting_structure": "a calculated one from the Materials Project"}, "ground_state": {"method": "r²SCAN", "program": "dft", "energy_above_hull_meV_per_atom": 52, "magnetic_order": "none"}, "notes_on_the_results": {"notes": ["The remaining notes are on the crystal's structure and ground state.", "Another structure of this formula, one from the Materials Project in space group I4_1md, lies 14 meV per atom below the crystal."]}, "run_times": {"this_property": ["r²SCAN relaxation in a fixed cell for the elastic constants, 7 runs (12 atoms, 120 k-points): from 14 s to 34 s (both of those: 3 steps) on 4 vCPUs, summing to 2.9 min.", "r²SCAN relaxation in a fixed cell for the elastic constants (12 atoms, 120 k-points, 3 steps): 9 s on 16 vCPUs (AMD EPYC).", "Together these used 14 vCPU-minutes."]}}